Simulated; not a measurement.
{"formula": "Sr4Bi2O9", "space_group": "P2_1/c", "property": "point defect", "of": {"defect": "Bi on Sr's site", "site": ["Sr", "4e", 0.1592, 0.001, 0.6673]}, "method": {"name": "DD-RSH-CAM supercell at one k-point, with the atoms held where r²SCAN left them after a search in PBEsol, and corrected for its size", "program": "VASP 6.6.1, with our DFT code for the band gap and the permittivities, and pydefect 0.10.1 for the correction"}, "notes": ["VASP then ran DD-RSH-CAM on two of the defect's structures and on the perfect cell, with the atoms held. Those are the states that were stable in r²SCAN or might become so, and the hybrid hasn't tested any other charge. The valence-band top is the perfect cell's highest level, moved by r²SCAN's step from its k-point to the true top, and the gap of 3.4 eV is DD-RSH-CAM's by our DFT code. These values leave out spin–orbit coupling, which widens the ground state's gap by 0.03 eV. DD-RSH-CAM's share of exact exchange falls from 100% at short range to 22% at long range, which is the inverse of the crystal's electronic permittivity, and is half way between at 0.4 Å.", "Only the nearest neighbours are listed, so longer bonds may be left out.", "In our tests on nine oxides of Zn, Cd or main-group metals, DD-RSH-CAM's gap was always wider than the measured one, by 0.7 eV on average. So this gap may be too wide, and levels may lie nearer one edge or both than is given.", "The remaining notes are on the crystal's structure and ground state.", "The gap in r²SCAN is typically 20 to 30% too narrow, by our tests."], "caution": "Some of these results are doubtful; see the notes after them.", "structure": {"cell": {"a": 8.45, "b": 6.124, "c": 19.716, "beta": 114.96}, "sites": [["Sr", "4e", 0.0718, 0.0525, 0.8293], ["Sr", "4e", 0.1592, 0.001, 0.6673], ["Sr", "4e", 0.2499, 0.5528, 0.0097], ["Sr", "4e", 0.4177, 0.0477, 0.1667], ["Bi", "2a", 0, 0, 0], ["Bi", "2b", 0.5, 0, 0], ["Bi", "4e", 0.3303, 0.5069, 0.8376], ["O", "4e", 0.0912, 0.2107, 0.5548], ["O", "4e", 0.143, 0.6637, 0.5986], ["O", "4e", 0.1518, 0.0513, 0.3792], ["O", "4e", 0.194, 0.1896, 0.2462], ["O", "4e", 0.2166, 0.7133, 0.2788], ["O", "4e", 0.2256, 0.5388, 0.4666], ["O", "4e", 0.4623, 0.0336, 0.6907], ["O", "4e", 0.4697, 0.2046, 0.9065], ["O", "4e", 0.4967, 0.7176, 0.9353]], "relaxed_in": "r²SCAN", "starting_structure": "a guess, made by putting other elements into another crystal's structure, and relaxing or resizing it with learned potentials"}, "values": {"host_band_gap_eV": 3.38, "stable_charges": null, "transition_levels": [{"charges": "+3/+1", "above_valence_band_eV": null, "below_conduction_band_eV": null}, {"charges": "+1/0", "above_valence_band_eV": null, "below_conduction_band_eV": null}]}, "ground_state": {"method": "r²SCAN", "program": "our DFT code", "energy_above_hull_meV_per_atom": 0, "magnetic_order": "none"}, "notes_on_the_results": {"notes": ["Charges from +3 to +1 were calculated, in a supercell of 120 atoms whose images lie 10.4 Å apart. There, at one mean-value k-point, away from Γ, VASP relaxed twelve defect structures with PBEsol, and then, with r²SCAN, the best at each charge that the defect held. A relaxation stops, often at its first step in the second functional, once it is predicted to gain under 4 meV more in the first or 8 meV in the second, and that gain is counted. One that runs out of steps may have up to 50 meV left. The size correction (after Kumagai and Oba) uses a static permittivity of 16 to 25 by axis. Of three sites it is on the one that is lowest at a charge of +3, by 1.81 and 1.93 eV in PBEsol. Its other charges were started only there, and on another site its levels may differ. Of the four sites that Sr has, only three were calculated.", "The study in r²SCAN has these doubts. No charge more negative than +1 was calculated. The defect may rearrange again to take more carriers, so which of those are stable isn't known. The hybrid ran only on its structures, so a level beside a charge of 0 isn't settled here either.", "As the Fermi level rises through the gap, the defect's charge seems to go from +3 to +1, then 0. (+3/+1) isn't settled: at a charge of +2, not every starting structure settled in the search for a distortion that traps its electron. Whatever that state's energy, the charges +3 and +1 cross 2.18 eV above the valence-band top and 1.20 eV below the conduction-band bottom. The charge of +1 may not be stable at all, since the state at a charge of +2 may lie lower. (+1/0) isn't settled: at a charge of 0, its electron might trap itself in so polar a crystal, and no distortion that would trap it was calculated. It isn't known whether the defect can turn negative.", "Counting from the valence-band top, the study from r²SCAN's energies, in HSE06's gap of 2.4 eV, has (+3/+1) unsettled at 1.55 eV; (+1/0) not settled. Not all of that study's levels are settled.", "At a charge of +3, it has 6 O at 2.14 to 2.16 Å, where Sr had 6 O at 2.39 to 2.44 Å. At a charge of +1, it has 6 O at 2.27 to 2.30 Å, where Sr had 6 O at 2.39 to 2.44 Å.", "At a charge of +3, DD-RSH-CAM leaves a force of 1.0 eV/Å, net of any in the perfect cell, on an atom, so that state might gain up to some tenths of an eV by relaxing.", "Not every starting structure settled in the search for a distortion that traps an electron at a charge of +3, so a lower state at a charge of +2 may have been missed."], "on_the_method": {"known_error": "This sort of defect wasn't checked systematically, but donors' levels deeper than 0.1 eV were 0.4 eV from measured ones on average, and anion vacancies' 0.2 eV."}}, "run_times": {"this_property": ["Our DFT code, r²SCAN DFPT permittivity and Born charges with their ground state (60 atoms, 24 k-points, further k-points of its own for the field's response): 6.1 min on 16 vCPUs (Intel Xeon).", "Our DFT code, RPA@r²SCAN dielectric matrix at one q-point with its ground state (60 atoms, 2 k-points, 3,859 empty bands, 100 eV screening cutoff): 14 min on 16 vCPUs (Intel Xeon).", "Our DFT code, DD-RSH-CAM single point (60 atoms, 8 k-points): 5.9 min on 32 vCPUs (Intel Xeon).", "Our DFT code, DD-RSH-CAM's screened stand-in single point with band energies (60 atoms, 8 k-points, bands at 3 k-points): 9.3 min on 32 vCPUs (Intel Xeon).", "Our DFT code, r²SCAN single point (60 atoms, 12 k-points): 12 s on 16 vCPUs (Intel Xeon).", "Our DFT code, HSE06 single point with band energies (60 atoms, 8 k-points, bands at 3 k-points): 4.8 min on 32 vCPUs (Intel Xeon).", "Our DFT code, r²SCAN single point with band energies (60 atoms, 30 k-points, bands at 4 k-points): 33 s on 16 vCPUs (Intel Xeon).", "Our DFT code, r²SCAN DFPT Γ-point phonons, permittivity and Born charges with their ground state (60 atoms, 24 k-points, further k-points of its own for the field's response): 22 min on 16 vCPUs (Intel Xeon).", "pydefect, finite-size charge corrections, 24 runs: 2 to 5 s each on 4 vCPUs, summing to 65 s.", "Its runs, timed or not, include those on the perfect crystal, and the semilocal search for the defect's structures."]}}